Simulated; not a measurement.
{"formula": "Y2Ti2O5Se2", "space_group": "I4/mmm", "property": "orbital make-up of the electronic states", "method": {"name": "r²SCAN, with Löwdin's projections of the states", "program": "our DFT code", "known_error": "In our tests on 61 crystals, our DFT code and VASP agreed within 0.05 eV on a centre and 1 point on a share nine times in ten, but another choice of orbitals often changes a share by 10 to 60% of itself, and typically moves a centre by 0.1 eV, or by 0.3 for an early metal's d and 0.7 for a metal's p."}, "notes": ["Our DFT code projects the states on free atoms' orbitals, made orthogonal by Löwdin's method, and our own script averages over energy, so counts and shares are approximate.", "A shell's centre is the mean energy of the middle 80% of its filled states, over all its element's atoms, and its marks are the means around their 10% and 90% points. Its count includes its share of the bonds, so a formally empty shell has one too.", "What a shell has below the lowest energy that is counted, as in the 2s bands of N, O and F, is left out, so its count can be short.", "Energies are from the valence-band top, and states are counted down to −12 eV. A shell may have gaps between its marks, so its centre is a mean and needn't be a level. Weight in a distant band can pull a mark far out, and the centre too.", "The shares of the highest filled and the lowest empty state are means over any states that are degenerate with them. Those within 0.3 eV can differ, since a flatter band nearby can outweigh that state.", "The rest of the states lies in shells that aren't named, such as most elements' outer s, or in no orbital, as between the atoms. Most metals' empty p shells aren't projected on, so their neighbours' counts and shares take in part of that weight.", "The d shell of Y is wide enough to take in part of the neighbours' states, so its weight in the filled states can be too high.", "These states are calculated without spin–orbit coupling, which would split Se 4p."], "structure": {"cell": {"a": 3.797, "c": 24.133}, "sites": [["Y", "4e", 0, 0, 0.3439], ["Ti", "4e", 0, 0, 0.0745], ["O", "2a", 0, 0, 0], ["O", "8g", 0, 0.5, 0.0936], ["Se", "4e", 0, 0, 0.201]], "relaxed_in": "r²SCAN", "starting_structure": "a calculated one from the Alexandria database"}, "values": {"filled_shells": {"Y 4d": {"electrons_per_atom": 1.5, "centre_eV": -3.42, "lower_mark_eV": -8.8, "upper_mark_eV": -1.0}, "Ti 3d": {"electrons_per_atom": 2.0, "centre_eV": -5.38, "lower_mark_eV": -6.2, "upper_mark_eV": -3.3}, "O 2p": {"electrons_per_atom": 4.9, "centre_eV": -4.61, "lower_mark_eV": -6.1, "upper_mark_eV": -2.8}, "Se 4p": {"electrons_per_atom": 4.7, "centre_eV": -1.74, "lower_mark_eV": -3.7, "upper_mark_eV": -0.5}}, "shares_within_0.3_eV_of_the_valence_band_top_percent": {"Se 4p": 77, "O 2p": 8, "Y 4d": 6, "Ti 3d": 2, "the rest": 6}, "shares_within_0.3_eV_of_the_conduction_band_bottom_percent": {"Ti 3d": 94, "Y 4d": 3, "O 2p": 3}, "shares_of_the_highest_filled_state_percent": {"Se 4p": 87, "Y 4d": 7, "O 2p": 4, "the rest": 2}, "shares_of_the_lowest_empty_state_percent": {"Ti 3d": 97, "Y 4d": 3}}, "ground_state": {"method": "r²SCAN", "program": "our DFT code", "energy_above_hull_meV_per_atom": 0, "magnetic_order": "none"}, "notes_on_the_results": {"notes": ["The remaining notes are on the crystal's structure and ground state.", "At its size, the gap in r²SCAN is typically 20 to 40% too narrow, by our tests, and can be under half the real one."]}, "run_times": {"this_property": ["Our DFT code, r²SCAN single point with density of states (11 atoms, 8×8×8 k-mesh, 15×15×15 k-mesh for the density of states): 16 s on 16 vCPUs (AMD EPYC)."]}}